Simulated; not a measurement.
{"formula": "Ca2IrInC", "space_group": "P4/mmm", "property": "Mössbauer parameters", "of": {"nucleus": "193Ir"}, "method": {"name": "r²SCAN", "program": "dft", "known_error": "These runs use's own PAW data, which differ from the ground state's."}, "notes": ["Spin–orbit coupling is left out, which can move the gradients at and beside Ir and In. In our tests it moved some heavy elements' by next to nothing, and Bi's in Bi₂Se₃ by over half."], "values": {"sites": {"Ir": {"isomer_shift_mm_per_s": 1.18, "quadrupole_splitting_mm_per_s": -10.83, "Vzz_1e21_V_per_m2": -70.3, "asymmetry": 0, "Vzz_axis": "along c (towards a neighbouring C)"}}}, "structure": {"cell": {"a": 5.136, "c": 3.871}, "sites": [["Ca", "2e", 0, 0.5, 0.5], ["Ir", "1a", 0, 0, 0], ["In", "1c", 0.5, 0.5, 0], ["C", "1b", 0, 0, 0.5]], "relaxed_in": "r²SCAN", "starting_structure": "a calculated one from the Alexandria database"}, "ground_state": {"method": "r²SCAN", "program": "dft", "energy_above_hull_meV_per_atom": 47, "magnetic_order": "none"}, "notes_on_the_results": {"notes": ["The parameters are for atoms at rest. Velocities are for the γ ray of 73 keV. The splitting has the sign of eQVzz, for the ground level's tabulated quadrupole moment Q of +751 mb (Stone, IAEA, INDC(NDS)-0833, 2021).", "By Löwdin's projections in the DFT code, Ir's d orbitals hold 7.76 electrons, and dxy + dx²−y² − (dxz + dyz)/2 − dz² is +0.71, with z along the axis of Vzz. These counts move charge from anions to cations, so they compare only between sites with like neighbours, and to about 0.03 electron. A positive imbalance makes Vzz more positive, but uneven p orbitals, which aren't counted, often outweigh it.", "The isomer shift is against Ir metal, from the density at the nucleus by a straight line that is fitted to the measured shifts of 7 sites. So few sites make the known error itself unsure, and five of them are complex ions, which we calculated in salts of our own choice."]}, "run_times": {"this_property": ["r²SCAN single point with electric field gradients (5 atoms, 3,840 k-points): 60 s on 4 vCPUs (Intel Xeon).", "r²SCAN single point with electric field gradients on a coarser k-mesh as a check (5 atoms, 1,782 k-points): 22 s on 4 vCPUs (Intel Xeon).", "r²SCAN single point (5 atoms, 882 k-points): 12 s on 4 vCPUs (AMD EPYC).", "Together these used 6.3 vCPU-minutes."]}}